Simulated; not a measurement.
{"formula": "Li2CuZnF8", "space_group": "Cmmm", "property": "magnetic ordering temperature, exchange couplings and magnons", "method": {"name": "r²SCAN linear response, with a classical Monte Carlo", "program": "The DFT code and UppASD 6.0.2", "known_error": "Our tests had too few crystals with such spins to give its error, but a weak ferromagnet's temperature can be over ten times too high."}, "notes": ["These values belong to the calculated collinear order, which may well not be the real one, and another order would have others.", "The spins are turned slightly, with all the electrons free to relax, and the energy is mapped on E = −Σ J e·e over pairs of unit vectors, so a positive J favours parallel spins.", "The response is on a k-mesh of 864 points, with 132 empty bands and a smearing of 0.1 eV.", "The Curie–Weiss temperature is much rougher than an ordering temperature, and can have the wrong sign where couplings compete.", "An element's sites are numbered as they come in the structure.", "The remaining notes are on the crystal's structure and ground state.", "Without a U, r²SCAN can turn an insulating oxide or halide with moments into a metal.", "r²SCAN can give a metal moments that are too large, or that the real one lacks, and can choose the wrong order."], "caution": "Some of these results are doubtful; see the notes after them.", "structure": {"cell": {"a": 6.181, "b": 6.643, "c": 6.052}, "sites": [["Li", "4k", 0, 0, 0.2484], ["Cu", "2b", 0.5, 0, 0], ["Zn", "2c", 0.5, 0, 0.5], ["F", "4g", 0.205, 0, 0], ["F", "4h", 0.1989, 0, 0.5], ["F", "8n", 0, 0.3114, 0.2346]], "relaxed_in": "r²SCAN", "starting_structure": "a calculated one from the Alexandria database"}, "values": {"curie_temperature_K": null}, "ground_state": {"method": "r²SCAN", "program": "dft", "energy_above_hull_meV_per_atom": 29, "magnetic_order": "ferromagnetic", "kind_of_order_is_decided_in_this_method": false}, "notes_on_the_results": {"notes": ["This response gave KCuF₃ over four times its measured temperature, so for a fluoride with spins on Cu none of the figures below is given as a value.", "An oxide or a halide without a gap is often a false metal, whose couplings can be far from the real crystal's.", "In this calculation it is a metal. Its spins are Cu 2.29 μB, with what they induce around them. The moments on Zn (0.19 μB), F2 (0.15 μB) and F3 (0.16 μB) count as induced, and not as spins.", "The chief couplings in meV, each with the first atom's number of such neighbours: Cu–Cu −0.37 (4 at 4.54 Å), +1.4 (2 at 6.05 Å), +13.3 (2 at 6.18 Å), −0.18 (8 at 7.56 Å), +0.9 (4 at 8.65 Å).", "All of one atom's couplings add up to: Cu +29.6 meV. The model fades them out between 7 and 14 Å, and each sum is of the faded ones, though the chief couplings are given whole.", "Cooled in UppASD, the model ends in another collinear order, 2.9 meV per spin below this order. That gain is 16.4% of the cooled state's energy. In that state the Cu–Cu pairs at 4.54 Å that are parallel in this order have a mean cosine of −1.00, and the Cu–Cu pairs at 7.56 Å that are parallel in this order have a mean cosine of −1.00.", "In a classical Monte Carlo (UppASD) the cooled state orders at 80 K, against 137 K in mean field. That state isn't the collinear order that was calculated. The Curie–Weiss temperature is +115 K.", "The remaining notes are on the crystal's structure and ground state.", "The magnetic order is undecided, since the lowest states are too close to rank with confidence.", "The ground state's Fermi level lies about 0.4 eV below a gap of about 0.9 eV, with 1 hole between them for every 12 atoms."]}, "run_times": {"this_property": ["r²SCAN single point (12 atoms, 128 k-points, spin-polarised, light settings): 18 s on 4 vCPUs (Intel Xeon).", "r²SCAN single point with exchange couplings (12 atoms, 864 k-points, spin-polarised): 15 min on 16 vCPUs (Intel Xeon).", "UppASD, classical Heisenberg Monte Carlo temperature scan with the model's ground state (1 spin and 46 couplings per cell, supercells of some thousands of spins): 42 s on 16 vCPUs (AMD EPYC).", "Together these used 4.3 vCPU-hours."]}}